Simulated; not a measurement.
{"formula": "Zr8RhPd3", "space_group": "P4/mmm", "property": "optical response and colour of a metal", "method": {"name": "r²SCAN", "program": "dft", "known_error": "In our tests on 21 metals, its reflectance near 633 nm missed the measured one by 4 percentage points in the median, but by 19 to 28 in copper, TiN and AuAl₂, and in an earlier test by 38 in VN."}, "notes": ["The spectrum is that of independent particles, without local fields or spin–orbit coupling. The free electrons' damping isn't calculated, but taken as 0.1 eV. The transitions between bands are smeared by 0.1 eV, and their lifetimes, which would smooth peaks and dips, are left out.", "A reflectance is a flat surface's at normal incidence, and the colour is that of its mirror reflection in daylight. They and ε are means over polarisations. The film is free-standing and has that mean ε, and the sunlight is AM1.5G. The sphere is far smaller than the wavelength, and a value for a range is a mean over photon energy.", "The lowest plasmon is taken as the first energy at which ε₁ rises through zero with an ε₂ under 2, or under 5 if that zero is sharp. The strongest peak of energy loss can lie far higher. Over 8 eV ε₁ often grazes zero, so the plasmon can be many eV wide, and another zero could have counted. Its energy hasn't been tested against measurement."], "values": {"unscreened_plasma_energy_of_free_electrons_eV": 3.97, "least_unscreened_plasma_energy_over_polarisations_eV": 3.0, "polarisation_of_plasmon_and_onset": "across c", "lowest_plasmon_eV": 11.66, "interband_onset_eV": null, "reflectance_percent": {"450 nm": 59, "550 nm": 61, "633 nm": 62, "650 nm": 63}, "permittivity_at_633_nm": {"ε1": -5.0, "ε2": 28}, "interband_ε2": {"0.5 eV": 47, "0.75 eV": 43, "1 eV": 41, "1.25 eV": 30, "1.5 eV": 31, "2 eV": 27, "3 eV": 13, "5 eV": 11}, "plasmonic_quality_−ε1/ε2_at_633_nm": 0.18, "colour_CIELAB": {"L*": 82, "a*": 0, "b*": 2, "C*": 2}, "sunlight_absorbed_by_an_opaque_piece_percent": 38, "daylight_through_a_10_nm_film_percent": 18, "width_of_hyperbolic_range_eV": 0.0, "absorption_of_a_small_sphere_in_water_um2_per_um3": {"400 to 700 nm": 14, "700 to 1350 nm": 4.0}, "mean_interband_ε2_from_800_to_2500_nm": 37}, "structure": {"cell": {"a": 3.322, "c": 21.574}, "sites": [["Zr", "2g", 0, 0, 0.1693], ["Zr", "2g", 0, 0, 0.327], ["Zr", "2h", 0.5, 0.5, 0.0752], ["Zr", "2h", 0.5, 0.5, 0.4212], ["Rh", "1a", 0, 0, 0], ["Pd", "1b", 0, 0, 0.5], ["Pd", "2h", 0.5, 0.5, 0.2483]], "relaxed_in": "r²SCAN", "starting_structure": "a guess, made by putting other elements into another crystal's structure, and relaxing or resizing it with learned potentials"}, "ground_state": {"method": "r²SCAN", "program": "dft", "energy_above_hull_meV_per_atom": 3, "magnetic_order": "none"}, "notes_on_the_results": {"notes": ["The free electrons' plasma energy is 3.97 eV (4.4 across c and 3.0 along c). The plasmon is given for light polarised across c, where the crystal conducts best. That polarisation's ε₁ first rises through zero at 0.78 eV, but with an ε₂ of 41 that is too damped to count as a plasmon. The lowest zero that is sharp, or has little loss, is the plasmon at 11.66 eV.", "Up to 8 eV, the mean ε₂ of the transitions between bands has a local peak of 14 at 4.6 eV. For light polarised across c, the ε₂ of the transitions between bands is already over 1 at 0.3 eV, the lowest energy that is looked at, so no onset is given. A clear window, in which it stays under 1 just above the plasmon, is looked for only where the plasmon lies under 5 eV.", "At 633 nm, depending on the polarisation, it reflects 64% across c and 59% along c, a contrast of 4 points by the unrounded values.", "The absorption of a small sphere of it in water has no strong, clear peak between 0.5 and 5 eV, but rises to 48 μm² per μm³ by 5 eV. The sphere's plasmon needs ε₁ near −3.5 and a small ε₂.", "From 0.78 eV to 1.41 eV, ε₁ is negative for one polarisation and positive for another, and that is the widest of several such stretches. But to count as hyperbolic it has to be larger in size than ε₂ in both, and no such range is 0.05 eV wide. Within that stretch it comes nearest at 1.30 eV, where ε is 6.1 + 31i across c and −5.1 + 27i along c."]}, "run_times": {"this_property": ["r²SCAN single point with independent-particle optics (12 atoms, 242 k-points, 217 bands, k·p interpolation between the k-points): 4.5 min on 4 vCPUs (AMD EPYC)."]}}